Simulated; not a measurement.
{"formula": "CaAgAuZn2", "space_group": "Imm2", "property": "electric field gradients and quadrupole couplings", "method": {"name": "r²SCAN", "program": "dft", "known_error": "These runs use's own PAW data, which differ from the ground state's."}, "notes": ["The gradients are for atoms at rest. Vzz is the tensor's principal value of largest size. A coupling is the size of eQVzz/h, for the isotope's tabulated quadrupole moment Q (Stone, IAEA, INDC(NDS)-0833, 2021). A site's number counts its element's sites in the structure's order.", "Spin–orbit coupling is left out, which can move the gradients at and beside Au. In our tests it moved some heavy elements' by next to nothing, and Bi's in Bi₂Se₃ by over half."], "caution": "Some of these results are doubtful; see the notes after them.", "structure": {"cell": {"a": 4.129, "b": 4.04, "c": 11.937}, "sites": [["Ca", "2a", 0, 0, 0], ["Ag", "2b", 0, 0.5, 0.2532], ["Au", "2a", 0, 0, 0.5964], ["Zn", "2a", 0, 0, 0.3856], ["Zn", "2b", 0, 0.5, 0.7481]], "relaxed_in": "r²SCAN", "starting_structure": "a calculated one from the Alexandria database"}, "values": {"sites": {"Ca": {"Vzz_1e21_V_per_m2": 1.96, "asymmetry": 0.24, "isotope": "43Ca", "quadrupole_coupling_size_MHz": 1.93, "highest_NQR_line_MHz": 0.412}, "Ag": {"Vzz_1e21_V_per_m2": 1.75, "asymmetry": 0.18}, "Au": {"Vzz_1e21_V_per_m2": -20.1, "asymmetry": 0.15, "Vzz_axis": "along c (towards a neighbouring Zn)", "isotope": "197Au", "quadrupole_coupling_size_MHz": 265, "highest_NQR_line_MHz": 133}, "Zn1": {"Vzz_1e21_V_per_m2": -4.76, "asymmetry": 0.29, "isotope": "67Zn", "quadrupole_coupling_size_MHz": 14.0, "highest_NQR_line_MHz": 4.14}, "Zn2": {"Vzz_1e21_V_per_m2": -1.14, "asymmetry": 0.62, "isotope": "67Zn", "quadrupole_coupling_size_MHz": 3.37, "highest_NQR_line_MHz": 0.949}}}, "ground_state": {"method": "r²SCAN", "program": "dft", "energy_above_hull_meV_per_atom": 66, "magnetic_order": "none"}, "notes_on_the_results": {"notes": ["By Löwdin's projections in the DFT code, Au's d orbitals hold 9.75 electrons, and dxy + dx²−y² − (dxz + dyz)/2 − dz² is +0.01, with z along the axis of Vzz. These counts move charge from anions to cations, so they compare only between sites with like neighbours, and to about 0.03 electron. A positive imbalance makes Vzz more positive, but uneven p orbitals, which aren't counted, often outweigh it.", "The gradient at Au is less sure than the known error says. Those of linear gold(I) were 11 to 38% too small, and those of square-planar gold(III) up to 1.9 mm/s off, most of all where the measured one is near zero.", "At Ca, Ag, Zn1 and Zn2, a coarser mesh of k-points may change the gradient by up to a quarter, or by 0.04 × 10²¹ V/m² where it is small."]}, "run_times": {"this_property": ["r²SCAN single point with electric field gradients (5 atoms, 4,000 k-points): 54 s on 4 vCPUs (Intel Xeon).", "r²SCAN single point with electric field gradients on a coarser k-mesh as a check (5 atoms, 1,920 k-points): 46 s on 4 vCPUs (Intel Xeon).", "r²SCAN single point (5 atoms, 864 k-points): 48 s on 4 vCPUs (AMD EPYC).", "Together these used 9.9 vCPU-minutes."]}}